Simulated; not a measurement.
{"formula": "Ni8Ge2Si", "space_group": "C2/m", "property": "relaxed structure and formation energy", "method": {"name": "r²SCAN", "program": "dft", "known_error": "On alloys and other crystals with few anions or none in our tests, it missed measured formation enthalpies by 0.05 eV per atom and volumes by 1.5% on average. Its competing phases and elements may have used any of our builds. Put on one zero, their energies agreed within 0.13 meV per atom in nine of ten, but about one magnetic run in fifty ended in another state."}, "notes": ["A learned potential took the relaxation's first steps, and DFT finished it. No distortion of lower symmetry was looked for, except any that an order of spins or orbitals brings, so the crystal may be unstable against one.", "The hull is built from a list of measured and predicted phases of these elements, in the same method. Most of those were relaxed by a learned potential and then loosely by DFT, which in a few left the potential's cell as it was.", "In our tests the cohesive energies of 22 transition metals missed by 0.4 eV per atom on average, and a compound carries its elements' errors in proportion.", "The states at the Fermi level are averaged over about 0.1 eV.", "A label such as Ni1 counts that element's sites, in the structure's order.", "The formation energy is relative to ferromagnetic fcc Ni, diamond Ge and diamond Si."], "structure": {"cell": {"a": 12.792, "b": 3.682, "c": 5.487, "beta": 108.06}, "sites": [["Ni", "4i", 0.0896, 0, 0.4508], ["Ni", "4i", 0.1695, 0, 0.9287], ["Ni", "4i", 0.3384, 0, 0.7739], ["Ni", "4i", 0.4693, 0, 0.239], ["Ge", "4i", 0.3004, 0, 0.3293], ["Si", "2a", 0, 0, 0]], "relaxed_in": "r²SCAN", "before_relaxation": {"source": "a calculated one from the Alexandria database", "space_group": "C2/m", "cell": {"a": 12.879, "b": 3.747, "c": 5.586, "beta": 109.1}, "sites": [["Ni", "4i", 0.0911, 0, 0.4476], ["Ni", "4i", 0.1687, 0, 0.9279], ["Ni", "4i", 0.3353, 0, 0.7717], ["Ni", "4i", 0.4704, 0, 0.2362], ["Ge", "4i", 0.3023, 0, 0.3295], ["Si", "2a", 0, 0, 0]]}}, "values": {"formation_energy_eV_per_atom": -0.247, "energy_above_hull_meV_per_atom": 76, "cohesive_energy_eV_per_atom": 4.76, "band_gap_eV": 0.0, "states_at_fermi_level_per_eV_per_atom": 0.66, "unenhanced_sommerfeld_coefficient_mJ_per_K2_per_mol_of_atoms": 1.55, "density_g_per_cm3": 8.69, "volume_Å3_per_atom": 11.17, "magnetic_order": "none", "dimensions_of_bonding": 3, "is_polar": false, "nearest_neighbours_Å": {"Ni–Ge": 2.31, "Ni–Si": 2.32}, "neighbours": {"Ni1": "1 Si at 2.38 Å, 3 Ge (2 at 2.40 and 1 at 2.97 Å) and 8 Ni at 2.45 to 2.77 Å", "Ni2": "3 Ge (1 at 2.31 and 2 at 2.42 Å), 1 Si at 2.32 Å and 8 Ni at 2.48 to 2.69 Å [cuboctahedron]", "Ni3": "3 Ge (1 at 2.33 and 2 at 2.50 Å), 7 Ni at 2.48 to 2.58 Å and 2 Si at 2.76 Å", "Ni4": "1 Ge at 2.36 Å, 2 Si at 2.36 Å and 9 Ni at 2.45 to 2.77 Å", "Ge": "10 Ni (9 at 2.31 to 2.50 and 1 at 2.97 Å)", "Si": "12 Ni (8 at 2.32 to 2.38 and 4 at 2.76 Å) [distorted cuboctahedron]"}, "shortest_distances_of_other_pairs_Å": {"Ge–Ge": 3.17, "Si–Si": 3.68, "Ge–Si": 3.7}, "lowest_mixture_of_other_formulas": [{"formula": "Ni3Ge", "space_group": "Pm-3m", "share_of_atoms": 0.485, "formation_energy_eV_per_atom": -0.244, "structure_is_from": "the Materials Project"}, {"formula": "Ni6Ge2Si", "space_group": "P-62m", "share_of_atoms": 0.273, "formation_energy_eV_per_atom": -0.363, "structure_is_from": "OQMD"}, {"formula": "Ni3Si", "space_group": "Pm-3m", "share_of_atoms": 0.242, "formation_energy_eV_per_atom": -0.437, "structure_is_from": "the Materials Project"}], "energy_above_that_mixture_meV_per_atom": 76}, "notes_on_the_results": {"notes": ["Another structure of this formula, one from Alexandria in space group Immm, lies 29 meV per atom below the crystal. That structure has a formation energy of −0.276 eV per atom and 11.3 Å³ per atom, and is listed with 11 atoms in its primitive cell. On its own mesh of k-points, that structure's gap is zero in r²SCAN.", "No lower state came from starting with parallel or opposed spins."]}, "run_times": {"relaxation_and_ground_state": ["The learned potential PET-OMat, first guess at the structure, which DFT may not use (11 atoms): 12 s on 4 vCPUs (AMD EPYC).", "r²SCAN single point, 2 runs (11 atoms): 32 s (315 k-points, light settings) and 33 s (72 k-points, spin-polarised) on 4 vCPUs (Intel Xeon).", "r²SCAN single point, 13 runs (11 atoms): from 10 s to 33 s (both of those: 315 k-points, spin-polarised, light settings) on 16 vCPUs (Intel Xeon), summing to 3.8 min.", "r²SCAN relaxation (11 atoms, 360 k-points, 6 steps): 26 s on 16 vCPUs (Intel Xeon).", "r²SCAN single point with band energies (11 atoms, 392 k-points, bands at 499 k-points): 31 s on 16 vCPUs (Intel Xeon).", "Together these used 82 vCPU-minutes."]}}